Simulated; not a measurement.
{"material": "amorphous Si₅₉B₃₁Ti₁₀ oxide", "family": "silicate glasses and oxynitrides", "design": {"base": "Si", "second": "Ti", "second_percent": 10, "third": "B", "third_percent": 31, "fourth": null, "fourth_percent": 0, "nitrogen": 0}, "nominal_atomic_percent": {"B": 10.9, "O": 64.85, "Si": 20.74, "Ti": 3.51}, "method": "One cell of this glass, which learned potentials quenched from the melt and DFT then relaxed. One cell's values scatter about the glass's. Springs kept the hot anions from pairing. So fast a quench leaves more disorder than a real glass has, and the composition may really crystallise or unmix. VASP then calculated the cells in r²SCAN+rVV10 at one k-point, without spin. A learned potential proposes how the ions follow a strain or a field, and directions in which it slides are pinned. That can leave one cell's modulus a fifth too high. The moduli are Voigt's averages, an upper bound. Neighbours are counted within 1.32 times the cation's usual distance to its three nearest anions, and their means are over the cations. The mean bond length averages each kind of bond's median. The formation energy is from the elements' crystals and molecules, with no correction. The electrons' responses are plain r²SCAN's. The spectrum is of independent electrons on a finer mesh, with the empty bands raised by HSE06's shift. Tauc's line is fitted where α is 30,000 to 100,000 per cm, and no gap is given where it ends well below the cells' lowest transitions. The index is at 633 nm, from ε∞ in a finite field, with that spectrum's dispersion.", "check_against_measurements": {"summary": "Against measurements on dense films and bulk glasses of oxides and oxynitrides, this method's mean error, and its root-mean-square error in a change, were: density 1% low and 5% (45 cases); Young's modulus 18% low and 21% (29 cases); index 1% high and 3% (34 cases); dielectric constant κ 3% low and 37% (76 cases); Tauc gap 13% low and 23% (31 cases, and 1 with no value). Over amorphous materials of all sorts, they were 1% high and 2% for 50 bond lengths, and 1% high and 13% for 53 coordination numbers. No formation energy or thermal conductivity was compared.", "properties": {"density": {"bar": "met", "least_change_taken_as_resolved": "12%"}, "Young's modulus": {"bar": "missed, with an error in a change of 21% (23% among films), against a bar of 11% and 64% for predicting no change", "least_change_taken_as_resolved": "26%"}, "refractive index": {"bar": "missed, with an error in a change of 4.1% among films, against a bar of 3.5% and 19% for predicting no change", "least_change_taken_as_resolved": "7%"}, "dielectric constant κ": {"bar": "missed, with an error in a change of 37% (45% among films), against a bar of 15% and 90% for predicting no change", "least_change_taken_as_resolved": "57%"}, "Tauc gap": {"bar": "missed, with an error in a change of 23%, against a bar of 9% and 39% for predicting no change", "least_change_taken_as_resolved": "26%"}, "mean bond length": {"bar": "missed, with an error in a change of 2.7% among films, against a bar of 2% and 22% for predicting no change", "least_change_taken_as_resolved": "4%"}, "mean coordination number": {"bar": "missed, with an error in a change of 13% (15% among films), against a bar of 10% and 69% for predicting no change", "least_change_taken_as_resolved": "17%"}}}, "atoms_in_the_cell": {"B": 10, "O": 65, "Si": 21, "Ti": 4}, "density_g_per_cm3": 2.136, "youngs_modulus_gpa": 42.808, "mean_coordination": 3.714, "mean_bond_length_angstrom": 1.591, "formation_energy_ev_per_atom": -2.866, "static_dielectric_constant": 4.138, "refractive_index": 1.511, "tauc_gap_ev": 4.763, "bulk_modulus_gpa": 24.367, "shear_modulus_gpa": 17.731, "electronic_dielectric_constant": 2.245, "hse06_gap_between_levels_at_gamma_ev": 5.204, "failures": [], "structure_from_the_learned_potential": {"cubic_cell_side_angstrom": 11.398, "positions_angstrom": {"B": [[0.464, 0.892, 9.519], [0.287, 8.482, 4.903], [3.313, 2.187, 1.606], [5.534, 6.319, 0.371], [2.541, 8.411, 4.608], [1.111, 7.51, 0.446], [0.859, 0.02, 0.332], [9.065, 9.43, 11.04], [5.115, 2.655, 9.128], [1.838, 7.486, 9.534]], "O": [[9.654, 5.395, 2.758], [5.491, 8.057, 8.626], [4.156, 3.838, 4.769], [1.524, 10.445, 1.033], [4.57, 7.16, 2.561], [10.067, 7.225, 8.272], [0.082, 7.505, 1.355], [10.138, 3.674, 4.713], [4.692, 5.244, 0.443], [3.371, 4.817, 7.052], [8.45, 9.939, 5.143], [10.161, 9.606, 7.244], [0.667, 2.168, 9.902], [2.99, 8.237, 9.636], [5.085, 7.468, 11.15], [5.563, 3.395, 10.115], [3.752, 9.531, 1.847], [0.554, 1.323, 3.681], [10.971, 9.637, 4.806], [9.833, 9.393, 9.904], [2.421, 7.391, 0.846], [1.476, 3.913, 4.609], [2.167, 4.171, 9.372], [10.915, 4.383, 9.031], [7.619, 10.417, 2.672], [3.734, 2.71, 0.413], [9.043, 8.315, 2.993], [0.237, 2.579, 6.54], [8.702, 4.692, 7.328], [4.702, 1.98, 8.203], [6.854, 6.221, 0.716], [0.717, 11.27, 10.393], [6.124, 3.271, 1.311], [1.208, 0.164, 5.992], [8.29, 8.377, 0.036], [0.861, 7.537, 10.494], [0.316, 4.301, 0.019], [2.241, 10.723, 3.618], [0.424, 1.129, 0.991], [7.521, 6.599, 9.618], [9.801, 0.51, 2.542], [1.52, 8.498, 5.5], [2.934, 3.07, 2.57], [7.927, 8.819, 8.255], [4.904, 6.207, 5.361], [11.192, 7.334, 4.325], [8.038, 3.303, 3.049], [2.902, 1.62, 4.74], [8.659, 3.449, 0.456], [7.115, 6.696, 6.977], [6.694, 8.377, 4.145], [0.022, 0.576, 8.281], [10.654, 3.069, 2.154], [3.353, 0.827, 1.761], [4.149, 5.923, 9.237], [7.621, 1.21, 1.324], [9.402, 5.989, 0.139], [7.98, 5.208, 4.878], [1.737, 6.562, 8.505], [2.228, 7.967, 3.341], [0.0, 5.199, 6.395], [6.083, 4.319, 6.587], [10.05, 0.477, 6.029], [3.837, 8.692, 4.931], [9.082, 10.572, 0.398]], "Si": [[2.739, 10.767, 2.065], [11.048, 1.535, 2.358], [2.842, 5.337, 8.485], [4.417, 7.466, 9.673], [2.84, 3.13, 4.19], [3.263, 7.988, 2.079], [8.529, 11.342, 1.715], [5.011, 3.682, 0.24], [0.7, 3.759, 9.937], [8.946, 4.353, 3.876], [1.718, 0.557, 4.522], [7.635, 2.805, 1.548], [9.538, 8.751, 8.444], [0.025, 0.997, 6.74], [8.061, 6.785, 11.157], [0.137, 3.84, 5.521], [4.618, 4.752, 6.002], [6.996, 7.517, 8.365], [7.957, 9.273, 3.751], [9.871, 10.282, 5.809], [7.45, 5.199, 6.434]], "Ti": [[10.127, 4.404, 0.917], [10.28, 5.478, 7.798], [5.107, 7.587, 4.271], [10.36, 7.165, 2.751]]}}, "structure_relaxed_by_dft": {"cubic_cell_side_angstrom": 11.447, "positions_angstrom": {"B": [[0.475, 0.895, 9.565], [0.31, 8.489, 4.92], [3.3, 2.202, 1.634], [5.58, 6.343, 0.394], [2.562, 8.438, 4.612], [1.119, 7.538, 0.449], [0.845, 0.024, 0.349], [9.134, 9.463, 11.081], [5.016, 2.868, 9.128], [1.856, 7.54, 9.584]], "O": [[9.705, 5.41, 2.774], [5.525, 8.03, 8.676], [4.132, 3.865, 4.802], [1.487, 10.493, 1.071], [4.576, 7.208, 2.558], [10.104, 7.224, 8.324], [0.095, 7.519, 1.367], [10.172, 3.692, 4.734], [4.753, 5.253, 0.479], [3.383, 4.955, 7.052], [8.525, 9.951, 5.133], [10.202, 9.59, 7.257], [0.71, 2.171, 9.938], [3.023, 8.267, 9.702], [5.111, 7.478, 11.208], [5.575, 3.398, 10.186], [3.741, 9.587, 1.839], [0.565, 1.325, 3.696], [11.052, 9.654, 4.829], [9.882, 9.424, 9.929], [2.432, 7.412, 0.852], [1.45, 3.919, 4.647], [2.122, 4.221, 9.353], [10.909, 4.35, 9.077], [7.688, 10.454, 2.664], [3.753, 2.742, 0.455], [9.121, 8.346, 2.988], [0.201, 2.566, 6.56], [8.726, 4.691, 7.341], [4.488, 2.408, 8.132], [6.905, 6.273, 0.743], [0.707, 11.322, 10.453], [6.175, 3.247, 1.311], [1.212, 0.164, 6.02], [8.361, 8.407, 0.034], [0.873, 7.584, 10.545], [0.321, 4.306, 0.007], [2.258, 10.774, 3.648], [0.421, 1.144, 0.999], [7.574, 6.608, 9.684], [9.876, 0.487, 2.56], [1.549, 8.499, 5.517], [2.904, 3.075, 2.603], [7.97, 8.821, 8.306], [4.969, 6.219, 5.325], [11.25, 7.347, 4.332], [8.09, 3.316, 3.055], [2.897, 1.636, 4.778], [8.709, 3.481, 0.459], [7.153, 6.707, 7.021], [6.752, 8.406, 4.115], [0.032, 0.576, 8.323], [10.692, 3.075, 2.169], [3.316, 0.837, 1.762], [4.127, 5.927, 9.318], [7.721, 1.215, 1.324], [9.457, 6.01, 0.171], [8.01, 5.228, 4.888], [1.742, 6.636, 8.535], [2.225, 8.035, 3.334], [11.427, 5.194, 6.458], [6.098, 4.35, 6.597], [10.103, 0.433, 6.067], [3.874, 8.7, 4.912], [9.164, 10.604, 0.399]], "Si": [[2.725, 10.819, 2.082], [11.101, 1.54, 2.375], [2.828, 5.397, 8.501], [4.439, 7.473, 9.733], [2.821, 3.146, 4.225], [3.267, 8.037, 2.076], [8.61, 11.378, 1.714], [5.045, 3.687, 0.272], [0.686, 3.765, 9.962], [8.987, 4.376, 3.889], [1.723, 0.559, 4.548], [7.698, 2.81, 1.55], [9.586, 8.757, 8.479], [0.021, 0.98, 6.776], [8.118, 6.814, 11.226], [0.111, 3.844, 5.564], [4.631, 4.793, 6.014], [7.04, 7.516, 8.421], [8.023, 9.299, 3.738], [9.936, 10.287, 5.826], [7.478, 5.217, 6.448]], "Ti": [[10.187, 4.416, 0.929], [10.294, 5.47, 7.849], [5.157, 7.618, 4.255], [10.423, 7.172, 2.753]]}}, "run_times": ["melt and quench on the learned potential PET-MAD-S 1.6, 6 runs (97 to 102 atoms): 3,377 to 8,002 s each on 4 vCPUs (AMD EPYC, Intel Xeon).", "r²SCAN+rVV10 relaxation in VASP, 6 runs (97 to 102 atoms): 286 to 1,701 s each on 16 vCPUs (AMD EPYC, Intel Xeon).", "r²SCAN response to a field in VASP, 4 runs (97 to 102 atoms): 1,452 to 1,757 s each on 16 vCPUs (AMD EPYC, Intel Xeon).", "r²SCAN response to a field in VASP (again, by damped steps, as the Born charges had missed their sum rule), with no result: 1,890 s on 16 vCPUs (AMD EPYC).", "r²SCAN+rVV10 elastic constants in VASP, 6 runs (97 to 102 atoms): 870 to 1,732 s each on 16 vCPUs (AMD EPYC, Intel Xeon).", "HSE06 levels in VASP, 4 runs (97 to 102 atoms): 116 to 154 s each on 16 vCPUs (AMD EPYC, Intel Xeon).", "r²SCAN optical spectrum in VASP, 4 runs (97 to 102 atoms): 466 to 735 s each on 16 vCPUs (AMD EPYC, Intel Xeon).", "r²SCAN response to a field in VASP (again, by damped steps, as the Born charges had missed their sum rule), 2 runs (100 to 102 atoms): 1,111 to 1,145 s each on 16 vCPUs (Intel Xeon).", "r²SCAN+rVV10 force constants in VASP, 3 runs (100 to 102 atoms): 518 to 911 s each on 16 vCPUs (AMD EPYC, Intel Xeon)."]}